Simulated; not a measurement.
{"formula": "Sr2CaCu3O6", "space_group": "P4/mmm", "property": "magnetic moments under pressure", "method": {"name": "r²SCAN, from cells of slightly less and more volume with the shape and atoms relaxed, at 0 K", "program": "dft", "known_error": "In our tests of r²SCAN on three strongly magnetic metals, the net moment's fall with pressure was within 12% of the measured one in two of them, but three times too small in YFe₂, and in 29 crystals whose d ln m/d ln V was 1 or more, another meta-GGA found no magnetic order in half, and typically differed by a factor of two in the rest."}, "notes": ["The remaining notes are on the crystal's structure and ground state.", "Without a U, r²SCAN can turn an insulating oxide or halide with moments into a metal.", "r²SCAN can give a metal moments that are too large, or that the real one lacks, and can choose the wrong order."], "caution": "The crystal's structure or ground state is in some doubt; see the notes after the results.", "values": {"log_moment_slope_with_log_volume": null, "hydrostatic_bulk_modulus_GPa": 97.4}, "structure": {"cell": {"a": 3.746, "c": 11.631}, "sites": [["Sr", "2g", 0, 0, 0.2972], ["Ca", "1a", 0, 0, 0], ["Cu", "1d", 0.5, 0.5, 0.5], ["Cu", "2h", 0.5, 0.5, 0.1431], ["O", "2h", 0.5, 0.5, 0.3473], ["O", "4i", 0, 0.5, 0.1346]], "relaxed_in": "r²SCAN", "starting_structure": "a calculated one from the Alexandria database"}, "ground_state": {"method": "r²SCAN", "program": "dft", "energy_above_hull_meV_per_atom": 62, "magnetic_order": "ferromagnetic", "kind_of_order_is_decided_in_this_method": false}, "notes_on_the_results": {"notes": ["With 2% less and more volume (steps of 0.02 in ln V), and the shape and atoms relaxed, in the same magnetic order, the pressure changes by +2.05 and −1.85 GPa, which is a bulk modulus of 97.4 GPa. Each 1% of volume changes a by 0.26% and c by 0.49%.", "The moments are too weak for a slope, at 0.027 μB per atom. From the squeezed cell to the stretched one, the integral of the spin density's size is 0.027, 0.027 and 0.032 μB per atom.", "The remaining notes are on the crystal's structure and ground state.", "The magnetic order is undecided, since a rougher run with opposed spins, which are slight within the atomic spheres, ended near or below parallel spins and wasn't followed up."]}, "run_times": {"this_property": ["r²SCAN relaxation in a fixed cell, 5 runs (12 atoms, 588 k-points, spin-polarised): from 21 s to 1.9 min (both of those: 4 steps) on 16 vCPUs, summing to 4.7 min."]}}